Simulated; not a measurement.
{"formula": "AlN", "space_group": "F-43m", "property": "the electronic and static permittivities, Born charges and optical vibrations at Γ", "method": {"name": "the dielectric response, starting from the crystal as relaxed in HSE06+D3", "program": "our DFT code", "run_in": "HSE06+D3", "as_run": ["Our DFT code calculated the response to a field and the vibrations at Γ by perturbation theory in HSE06+D3, for the relaxed crystal."], "by_quantity": ["birefringence: HSE06+D3, of the electrons alone, at long wavelengths; in size", "refractive index: HSE06+D3, of the electrons alone, at long wavelengths"], "in_general": "Perturbation theory gives the electronic permittivity and, except in most magnets, the Born charges. Where it can't take the ground state's functional, another stands in. Harmonic vibrations give the ions' part. Against measurements, r²SCAN's electronic permittivity was typically 5% off (HSE06's 2%), at worst 31% high or 66% low, and the top frequency 3%. Across 120 crystals, r²SCAN's static permittivity was typically 4% off below 20, and 21% above. Our DFT code gives the electrons' response and force constants. A repeat uses VASP. Our own scripts take slopes where runs give only forces or Berry phases, impose symmetry and sum rules, find the modes, and apply Gonze and Lee's formulas."}, "notes": ["Our DFT code calculated the response to a field and the vibrations at Γ by perturbation theory in HSE06+D3, for the relaxed crystal."], "structure": {"cell": {"a": 4.332}, "sites": [["Al", "4a", 0, 0, 0], ["N", "4c", 0.25, 0.25, 0.25]], "relaxed_in": "HSE06+D3", "starting_structure": "a calculated one from the Materials Cloud three-dimensional crystals database, as copied in the data set Massive Atomic Diversity"}, "values": {"electronic_permittivity": 4.16, "static_permittivity": 7.8, "refractive_index": 2.04, "birefringence": 0, "lowest_optical_vibration_at_Γ_in_cm⁻¹": 687, "highest_vibration_at_Γ_without_the_longitudinal_shift_in_cm⁻¹": 687, "highest_vibration_at_Γ_with_the_longitudinal_shift_in_cm⁻¹": 939}, "notes_on_the_results": {"notes": ["Electronic permittivity ε∞, with the ions held: 4.16. Well below the gap and above the vibrations, the mean gives a refractive index of 2.040.", "Born charges in e, as means over directions: Al +2.55, N −2.55.", "Static permittivity, with the ions free and the cell held: 7.79. The ions' part comes from the vibration at 687 cm⁻¹, whose kinetic energy is 66% N and 34% Al.", "Optical vibrations at Γ, without the longitudinal shift, in cm⁻¹: 687* (×3). Those marked * are infrared-active. With the field that a long polar wave brings, the highest frequency in any direction is 939 cm⁻¹."]}, "run_times": {"this_calculation": ["Our DFT code, HSE06+D3 DFPT Γ-point phonons with their ground state (2 atoms, 432 k-points): 22 s on 16 vCPUs (AMD EPYC).", "Our DFT code, HSE06 single point (2 atoms, 5×5×5 k-mesh): 3 s on 16 vCPUs (Intel Xeon).", "Our DFT code, HSE06 DFPT permittivity and Born charges with their ground state (2 atoms, 5×5×5 k-mesh, 6×6×6 k-mesh for the field's response in a reduced basis, 4×4×4 k-mesh for the exact exchange in that response): 10 s on 16 vCPUs (Intel Xeon).", "Together these used 9.3 vCPU-minutes."]}}